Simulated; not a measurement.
{"material": "amorphous SiO₂/largely crystalline HfO₂ with an oxide layer of 50% In and 50% Sc", "family": "dipole layers between amorphous silica and largely crystalline hafnia", "design": {"dopant": "In", "codopant": "Sc", "share": 50}, "added_cations_1e14_per_cm2": {"In": 3.63, "Sc": 3.63}, "method": "Learned potentials made this structure. NEP89 quenched the two films, and PET-MAD relaxed them, and then, with every mass set to 25 u, melted the middle of the stack at 5000 K, held it at 3200 K for 4.5 ps, cooled it to 1400 K in 9 ps and then to 100 K, and relaxed it. r²SCAN at 500 eV (PAW, Γ point, dipole correction) then relaxed it for up to 12 steps, towards 0.12 eV/Å. Atoms tagged 0 stayed where the potentials put them, and those tagged 2 moved as one body. The undoped stacks' and crystalline oxides' values were calculated beforehand in the DFT code, with the same PAW files. A threshold shift is the vacuum step of a blank, which is the same stack with a layer of HfO₂, less this stack's.", "check_against_measurements": "This method missed its check: for six elements, differences between mean shifts were 0.32 V off, where 0.25 was allowed and predicting no change gives 0.44. That supports a large change's direction, and not its size. The other quantities are unchecked. No measured shift was compared for In. Measured with Sc alone, in other stacks: −0.05 V for a whole film of its oxide, with fixed charge taken out (Adachi et al., ECS Transactions 11(4), 157, 2007).", "limits": "There is no silicon channel, gate metal or fixed charge, and the layer was put at the interface by hand. The potentials have no explicit long-range electrostatics. PET-MAD's energies favour large dipoles more than r²SCAN's do, so it probably exaggerates differences between layers. The slab's free faces can set its gap. The melt's height is fixed by an assumed volume for each oxide, which the added thickness mostly repeats.", "note": "This is one small glass. Its step scatters from glass to glass by 0.6 to 1.2 V, depending on the layer, so only the mean of many is a prediction. A state's shares are as the DFT code divides it among the atoms, and another division would give other shares.", "zero_of_the_shifts": "The blank only adds HfO₂ to HfO₂, which should shift nothing, yet its vacuum step lies 0.26 ± 0.05 V from that of the stack with no layer, for an unknown cause. So the zero of these shifts is unsure by about that much, and those from the blank were mostly more negative than the measured ones. This layer's mean shift is negative from the blank and positive from the stack with no layer, so the calculation doesn't show which way it moves a threshold.", "threshold_shift_of_all_cells_V": {"mean": -0.08, "standard_error": 0.066, "cells": 127, "mean_from_the_stack_with_no_layer": 0.192}, "r2SCAN": {"vacuum_step_hafnia_less_silica_eV": -0.881, "slab_gap_eV": 2.45, "highest_filled_state_shares": {"Si": 0.0, "O": 0.94, "Hf": 0.02, "Sc": 0.03, "In": 0.01}, "lowest_empty_state_shares": {"Si": 0.07, "O": 0.48, "Hf": 0.0, "Sc": 0.01, "In": 0.44}, "threshold_shift_V": -0.492, "largest_force_left_eV_per_angstrom": 0.094, "dopants": {"In": {"effective_coordination_number": 4.39, "oxygen_bond_angstrom": 2.111, "share_of_its_oxygens_on_Si": 0.5, "share_of_its_oxygens_on_Hf": 0.38}, "Sc": {"effective_coordination_number": 4.61, "oxygen_bond_angstrom": 2.073, "share_of_its_oxygens_on_Si": 0.22, "share_of_its_oxygens_on_Hf": 0.72}}, "Si_O_Si_bridges": 43, "oxygens_on_one_Si": 10, "O_O_bonds": 0}, "structure_from_the_learned_potentials": {"cell_angstrom": [10.5, 10.5, 29.0], "elements": "Si Si Si O Si O Si O O O O Si Si Si Si O O Si O Si Si O O Si O Si O O Si O O Si O Si O Si Si O Si Si Si O O O O O O O O Si O O O O Si O O O O O O O O O O O O O O O O O O Hf Hf O O O O O O O O O Hf O O O O O O O O Hf O O O Hf O Hf O O Hf O Hf Hf Hf O O O Hf O O Hf Hf O O Hf O O Hf Hf O O O Hf Hf O O Hf Hf O Hf O O O O Hf Hf O O Hf O O Sc O O Sc O O O O O In Sc In In O O O In O O Sc", "tags": "10111100011101110101110110100110100001000111000001010100100100000101011121111211211122212221211122121122112222222211222211212111121121211212122111111111111111111111", "positions_angstrom": [[3.425, 5.35, 11.243], [4.583, 10.281, 6.224], [6.231, 5.677, 11.126], [0.657, 0.871, 11.107], [8.839, 6.282, 12.842], [8.773, 4.259, 10.053], [7.96, 3.932, 8.61], [3.571, 0.845, 5.466], [2.392, 4.998, 7.728], [10.014, 5.63, 11.884], [6.013, 6.654, 9.828], [8.423, 9.327, 13.395], [2.43, 1.911, 5.983], [2.232, 0.573, 11.381], [5.068, 2.944, 10.551], [3.015, 0.686, 9.95], [4.439, 0.126, 7.827], [3.348, 6.023, 13.963], [9.932, 1.533, 7.482], [9.789, 5.587, 10.251], [9.823, 0.074, 10.852], [4.811, 5.96, 11.829], [4.771, 2.489, 9.004], [2.724, 9.216, 13.491], [6.238, 4.069, 10.703], [3.667, 1.329, 8.628], [3.038, 6.242, 9.924], [2.744, 3.464, 5.555], [8.448, 7.494, 6.781], [6.794, 9.305, 13.118], [2.356, 9.523, 11.924], [3.612, 7.319, 6.511], [3.701, 3.764, 10.933], [7.721, 10.218, 6.042], [0.664, 5.128, 5.862], [2.115, 6.365, 8.559], [6.062, 6.389, 8.249], [8.844, 10.409, 12.158], [2.249, 4.91, 6.103], [8.604, 1.15, 8.336], [9.87, 1.815, 5.878], [2.714, 1.637, 12.445], [8.721, 6.807, 10.151], [7.474, 9.064, 9.919], [9.361, 3.34, 5.541], [0.924, 1.578, 5.414], [7.606, 2.42, 8.151], [9.434, 7.773, 8.058], [8.337, 8.736, 5.74], [8.838, 8.272, 9.526], [4.711, 6.505, 7.389], [5.523, 1.563, 11.391], [7.852, 10.403, 7.655], [10.081, 9.162, 10.127], [9.651, 4.77, 6.284], [9.295, 4.494, 7.857], [0.618, 6.012, 9.34], [6.132, 10.405, 5.697], [3.072, 6.178, 5.455], [9.08, 7.901, 13.034], [4.128, 8.732, 5.925], [7.008, 7.414, 7.474], [8.808, 6.131, 5.95], [6.715, 4.896, 8.239], [2.352, 7.602, 7.52], [1.676, 9.803, 14.533], [8.712, 0.802, 5.299], [4.231, 9.921, 13.713], [2.51, 1.845, 7.61], [8.838, 0.991, 9.915], [7.356, 6.037, 12.19], [2.57, 5.444, 12.615], [8.68, 1.649, 23.628], [3.112, 6.926, 19.537], [5.794, 1.487, 18.212], [1.652, 10.242, 17.944], [0.362, 4.864, 16.148], [8.65, 3.4, 21.673], [3.051, 4.834, 15.076], [9.902, 5.132, 20.014], [0.995, 8.635, 23.701], [0.435, 1.65, 16.232], [4.313, 0.098, 17.918], [2.108, 5.098, 19.702], [4.804, 5.137, 22.158], [8.683, 8.641, 23.637], [8.647, 10.388, 21.681], [4.427, 6.749, 17.955], [5.924, 3.39, 21.861], [3.434, 1.642, 23.64], [8.653, 6.899, 21.672], [4.594, 1.635, 20.031], [0.68, 6.894, 21.872], [3.256, 3.356, 19.491], [1.697, 6.946, 18.004], [9.502, 3.574, 17.872], [3.435, 8.632, 23.628], [7.394, 6.89, 23.254], [6.566, 8.399, 16.122], [10.06, 5.145, 22.159], [4.597, 5.128, 20.035], [2.096, 1.635, 19.713], [7.388, 3.395, 23.254], [3.401, 6.871, 21.68], [8.507, 6.773, 19.541], [3.093, 10.345, 19.592], [10.06, 8.64, 22.171], [3.394, 10.394, 21.683], [3.395, 3.382, 21.674], [3.433, 5.128, 23.634], [10.06, 1.643, 22.166], [0.993, 1.643, 23.696], [0.99, 5.143, 23.692], [7.391, 10.392, 23.262], [5.822, 5.356, 18.373], [8.79, 5.648, 14.303], [0.672, 3.393, 21.875], [2.145, 10.388, 23.271], [6.244, 8.638, 23.685], [0.673, 10.39, 21.888], [8.619, 3.389, 19.621], [8.846, 4.536, 15.903], [6.239, 5.141, 23.683], [1.841, 3.395, 17.902], [8.68, 5.149, 23.624], [0.645, 5.198, 18.199], [8.92, 1.084, 15.99], [8.81, 2.836, 15.061], [6.713, 10.035, 18.715], [2.143, 6.885, 23.264], [5.473, 8.632, 17.73], [9.461, 8.68, 19.886], [4.803, 1.642, 22.163], [6.832, 4.842, 16.611], [6.241, 1.648, 23.687], [9.834, 1.656, 20.014], [7.366, 4.951, 19.604], [4.811, 8.636, 22.161], [8.421, 0.047, 19.533], [5.919, 10.392, 21.877], [5.526, 3.127, 14.005], [2.144, 3.389, 23.262], [5.926, 6.887, 21.863], [4.831, 3.425, 17.99], [5.189, 4.341, 15.364], [8.839, 10.05, 14.748], [6.809, 7.223, 18.67], [0.534, 8.538, 18.391], [3.01, 7.629, 13.806], [7.311, 1.885, 19.511], [4.938, 6.196, 14.438], [9.676, 6.748, 17.964], [4.068, 8.781, 16.19], [1.721, 3.276, 15.73], [0.632, 1.598, 18.268], [4.315, 1.573, 13.667], [2.776, 10.438, 16.164], [1.881, 8.634, 19.888], [4.452, 8.649, 19.91], [3.312, 1.876, 15.536], [6.715, 10.367, 11.279], [7.068, 1.457, 16.712], [9.478, 0.165, 17.849], [5.315, 8.293, 14.686]]}, "structure_after_r2SCAN": {"cell_angstrom": [10.5, 10.5, 29.0], "elements": "Si Si Si O Si O Si O O O O Si Si Si Si O O Si O Si Si O O Si O Si O O Si O O Si O Si O Si Si O Si Si Si O O O O O O O O Si O O O O Si O O O O O O O O O O O O O O O O O O Hf Hf O O O O O O O O O Hf O O O O O O O O Hf O O O Hf O Hf O O Hf O Hf Hf Hf O O O Hf O O Hf Hf O O Hf O O Hf Hf O O O Hf Hf O O Hf Hf O Hf O O O O Hf Hf O O Hf O O Sc O O Sc O O O O O In Sc In In O O O In O O Sc", "tags": "10111100011101110101110110100110100001000111000001010100100100000101011121111211211122212221211122121122112222222211222211212111121121211212122111111111111111111111", "positions_angstrom": [[3.436, 5.374, 11.239], [4.583, 10.281, 6.224], [6.242, 5.684, 11.126], [0.649, 0.931, 11.061], [8.852, 6.306, 12.832], [8.781, 4.268, 10.049], [7.96, 3.932, 8.61], [3.571, 0.845, 5.466], [2.392, 4.998, 7.728], [10.028, 5.64, 11.886], [6.032, 6.661, 9.825], [8.425, 9.352, 13.374], [2.43, 1.911, 5.983], [2.215, 0.617, 11.37], [5.071, 2.962, 10.544], [3.016, 0.694, 9.949], [4.439, 0.126, 7.827], [3.328, 6.091, 13.958], [9.932, 1.533, 7.482], [9.8, 5.592, 10.256], [9.829, 0.101, 10.842], [4.824, 5.978, 11.819], [4.771, 2.489, 9.004], [2.7, 9.271, 13.481], [6.246, 4.082, 10.688], [3.667, 1.329, 8.628], [3.048, 6.256, 9.914], [2.744, 3.464, 5.555], [8.448, 7.494, 6.781], [6.799, 9.337, 13.088], [2.301, 9.572, 11.922], [3.612, 7.319, 6.511], [3.71, 3.791, 10.922], [7.721, 10.218, 6.042], [0.664, 5.128, 5.862], [2.115, 6.365, 8.559], [6.062, 6.389, 8.249], [8.859, 10.43, 12.146], [2.249, 4.91, 6.103], [8.604, 1.15, 8.336], [9.87, 1.815, 5.878], [2.701, 1.688, 12.423], [8.748, 6.826, 10.162], [7.48, 9.069, 9.908], [9.361, 3.34, 5.541], [0.924, 1.578, 5.414], [7.606, 2.42, 8.151], [9.434, 7.773, 8.058], [8.337, 8.736, 5.74], [8.851, 8.284, 9.528], [4.711, 6.505, 7.389], [5.528, 1.589, 11.385], [7.852, 10.403, 7.655], [10.091, 9.194, 10.105], [9.651, 4.77, 6.284], [9.295, 4.494, 7.857], [0.623, 6.008, 9.334], [6.132, 10.405, 5.697], [3.072, 6.178, 5.455], [9.08, 7.929, 13.001], [4.128, 8.732, 5.925], [7.008, 7.414, 7.474], [8.808, 6.131, 5.95], [6.715, 4.896, 8.239], [2.352, 7.602, 7.52], [1.673, 9.864, 14.54], [8.712, 0.802, 5.299], [4.213, 9.972, 13.672], [2.51, 1.845, 7.61], [8.821, 1.003, 9.913], [7.37, 6.043, 12.184], [2.579, 5.487, 12.604], [8.725, 1.733, 23.576], [3.158, 6.997, 19.487], [5.829, 1.565, 18.162], [1.69, 10.318, 17.913], [0.365, 4.919, 16.11], [8.694, 3.484, 21.621], [3.039, 4.907, 15.075], [9.946, 5.203, 19.954], [1.04, 8.719, 23.649], [0.462, 1.702, 16.184], [4.35, 0.18, 17.863], [2.146, 5.172, 19.649], [4.849, 5.221, 22.106], [8.728, 8.725, 23.585], [8.692, 10.472, 21.629], [4.47, 6.82, 17.903], [5.969, 3.475, 21.809], [3.479, 1.726, 23.588], [8.698, 6.983, 21.62], [4.631, 1.715, 19.977], [0.724, 6.978, 21.82], [3.292, 3.433, 19.437], [1.743, 7.022, 17.958], [9.506, 3.62, 17.812], [3.48, 8.716, 23.576], [7.438, 6.974, 23.202], [6.599, 8.447, 16.066], [10.105, 5.229, 22.107], [4.636, 5.205, 19.978], [2.131, 1.713, 19.664], [7.433, 3.479, 23.202], [3.446, 6.955, 21.628], [8.549, 6.849, 19.491], [3.139, 10.424, 19.548], [10.105, 8.724, 22.119], [3.439, 10.478, 21.631], [3.44, 3.466, 21.622], [3.478, 5.212, 23.582], [10.105, 1.727, 22.114], [1.038, 1.727, 23.644], [1.035, 5.227, 23.64], [7.436, 10.476, 23.21], [5.871, 5.434, 18.333], [8.807, 5.698, 14.297], [0.717, 3.477, 21.823], [2.19, 10.473, 23.219], [6.289, 8.722, 23.633], [0.718, 10.474, 21.836], [8.652, 3.463, 19.577], [8.844, 4.557, 15.877], [6.284, 5.226, 23.631], [1.873, 3.468, 17.848], [8.725, 5.233, 23.572], [0.685, 5.283, 18.144], [8.947, 1.134, 15.937], [8.825, 2.876, 15.0], [6.741, 10.112, 18.682], [2.188, 6.969, 23.212], [5.52, 8.704, 17.681], [9.499, 8.76, 19.833], [4.848, 1.726, 22.112], [6.836, 4.88, 16.559], [6.286, 1.732, 23.635], [9.874, 1.74, 19.963], [7.409, 5.03, 19.545], [4.856, 8.72, 22.109], [8.452, 0.128, 19.486], [5.964, 10.476, 21.825], [5.499, 3.218, 13.964], [2.189, 3.473, 23.21], [5.97, 6.971, 21.811], [4.858, 3.499, 17.927], [5.16, 4.392, 15.36], [8.845, 10.082, 14.719], [6.856, 7.295, 18.617], [0.578, 8.61, 18.358], [2.96, 7.682, 13.788], [7.348, 1.966, 19.449], [4.917, 6.266, 14.418], [9.714, 6.82, 17.921], [4.096, 8.852, 16.161], [1.717, 3.331, 15.67], [0.659, 1.671, 18.228], [4.322, 1.636, 13.619], [2.81, 10.517, 16.133], [1.926, 8.706, 19.851], [4.495, 8.727, 19.849], [3.333, 1.953, 15.49], [6.717, 10.391, 11.247], [7.098, 1.51, 16.659], [9.505, 0.244, 17.806], [5.324, 8.36, 14.645]]}, "run_times": ["melt and quench of 2 cells with the learned potential PET-MAD, 64 runs (164 atoms): 2,557 to 7,213 s each on 4 vCPUs (AMD EPYC, Intel Xeon).", "r²SCAN relaxation, 128 runs (164 atoms): 101 to 719 s each on 16 vCPUs (AMD EPYC, Intel Xeon).", "HSE06 single point, 4 runs (164 atoms): 594 to 761 s each on 16 vCPUs (AMD EPYC, Intel Xeon)."]}